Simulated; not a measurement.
{"formula": "SnGeI4", "space_group": "P2/m", "property": "spin–orbit splittings at the band edges", "method": {"name": "r²SCAN with spin–orbit coupling", "program": "dft", "known_error": "In our tests on 11 semiconductors with no atom heavier than tellurium, r²SCAN's split-off energies were typically 5% under the measured ones (in Carrier and Wei, arXiv:cond-mat/0403409), while its gaps are usually too narrow, and its spin splittings have had only one test against measurement (Sakano et al., arXiv:1205.3005)."}, "notes": ["The bands, and so the gap, were made self-consistent with spin–orbit coupling, with no atom moved.", "The crystal has an inversion, which with time reversal keeps every level twofold, so no band's spins are split.", "Coordinates of k are in the reciprocal axes of the conventional cell.", "The remaining notes are on the crystal's structure and ground state.", "The gap of a halide in r²SCAN+rVV10 is typically 25 to 35% too narrow, by our tests.", "With spin–orbit coupling a gap in r²SCAN+rVV10 is usually too narrow, so it needn't be nearer the real one than the gap without."], "structure": {"cell": {"a": 6.951, "b": 4.331, "c": 7.587, "beta": 89.6}, "sites": [["Sn", "1a", 0, 0, 0], ["Ge", "1f", 0, 0.5, 0.5], ["I", "2m", 0.2524, 0, 0.6521], ["I", "2n", 0.2653, 0.5, 0.1817]], "relaxed_in": "r²SCAN+rVV10", "starting_structure": "a calculated one from the Alexandria database"}, "values": {"r²SCAN_gap_without_the_coupling_eV": 1.99, "r²SCAN_gap_with_the_coupling_eV": 1.85, "valence_top_at": "near k = (0.14, 0, 0.42)", "conduction_bottom_at": "zone-boundary point k = (0.5, 0, 0)", "valence_spin_splitting_meV": 0, "valence_spin_splitting_coefficient_α_eV_Å": 0, "conduction_spin_splitting_meV": 0, "conduction_spin_splitting_coefficient_α_eV_Å": 0}, "ground_state": {"method": "r²SCAN+rVV10", "program": "dft", "energy_above_hull_meV_per_atom": 7, "magnetic_order": "none"}, "notes_on_the_results": {"notes": ["Without the coupling, the conduction edge at the zone-boundary point k = (0.5, 0, 0) has three levels within 637 meV. With it, the second pair of levels there lies 517 meV higher than the first, and the third 781 meV higher. The closest fit to one threefold level has a split-off energy of 373 meV. That doesn't count as a value, since levels so far apart may be unrelated, and fit by chance.", "Without the coupling, the valence edge isn't a threefold level that lies clear of the other bands, so it gets no split-off energy."]}, "run_times": {"this_property": ["r²SCAN single point, 2 runs (6 atoms): 13 s (48 k-points) and 14 s (168 k-points) on 4 vCPUs (Intel Xeon).", "r²SCAN single point with band energies, 3 runs (6 atoms, 48 k-points): from 10 s (bands at 20 k-points) to 26 s (bands at 95 k-points) on 4 vCPUs (Intel Xeon), summing to 51 s.", "r²SCAN+SOC single point with band energies (6 atoms, 48 k-points, with a search for the band edges over many further k-points): 9 s on 16 vCPUs (Intel Xeon).", "Together these used 7.6 vCPU-minutes."]}}